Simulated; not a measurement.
{"property": "hyperfine couplings of a paramagnetic defect, as ESR and ENDOR would see them", "host": "monoclinic HfO₂", "formula": "HfO2", "defect": "an interstitial Mo", "symbol": "Mo_i", "charge": 2, "spin_S": "1", "method": "Every coupling is calculated by DFT, and not measured, in the plane-wave PAW program VASP 6.6.1 (a patched build), with the tensors as in Szász, Hornos, Marsman and Gali (Phys. Rev. B 88, 075202). Each is under its method's name: the screened hybrid HSE06; DD-PBE0, an unscreened hybrid with a share of 1/ε∞ = 0.22 of exact exchange (with ε∞ from r²SCAN in our DFT code); the meta-GGA r²SCAN; or the GGA PBEsol. With less exact exchange a trapped carrier tends to spread further. The cell has 144 sites, on r²SCAN's lattice from our DFT code, with the Γ point alone, a cutoff of 400 eV and the PAW files Hf_sv, Mo_sv_GW and O. The starting structure and the spin came from an earlier search over sites, shapes and spins, in r²SCAN and HSE06 in our DFT code. HSE06 relaxed it at that spin, aiming at forces under 0.05 eV/Å. Each method was then made self-consistent at that one structure and spin, from HSE06's orbitals. The contact term includes VASP's perturbative term for the core's polarisation at Mo and O, which VASP finds with a GGA's potential in every method. It leaves out the frozen core's polarisation at Hf. No quadrupole coupling is given for Hf, as the field gradient there depends too much on the PAW file or on spin–orbit coupling. No zero-field splitting is given, since this method can't give one for spins on heavier atoms or on separate anions. The calculation is scalar-relativistic, with no spin–orbit coupling, and so has no g shift and no orbital term. It has no vibrations either. Nuclear spins, moments and abundances are from EasySpin's table, after Stone (IAEA INDC(NDS)-0658 and 0650).", "lab_check": "For transition-metal guests' own nuclei, the method missed its check against 28 measured couplings: HSE06's median error in a coupling's size was 39%, with 8 within 30%. DD-PBE0's was 39%, r²SCAN's 51% and PBEsol's 48%. Even the 16 d³ and d⁵ ions of V to Fe, which have little orbital moment, were all too small in size in HSE06, by 30 to 57%. The 5 d⁷ and d⁸ ions of Co, Ni and Cu, whose orbital term is left out, were all too large, by 15 to 216%. For nuclei other than transition-metal guests' own, the method passed its check against 73 measured couplings of 45 centres: HSE06's median error in a coupling's size was 7%, with 65 within 30%. DD-PBE0's was 7%, r²SCAN's 10% and PBEsol's 19%. HSE06's median error in 16 measured quadrupole couplings' sizes was 8%, and 58 of 71 centres had the point group of their source's model. Signs weren't checked, and many of the measured values were read from abstracts or from others' tables. Another 8 measured centres have no finished calculation.", "known_error": "In tests in HSE06 on a few centres, the largest coupling of the atom with the most spin changed by up to 7% in a cell twice as large (5 centres, in SiC, AlN, Si₃N₄ and HfO₂), by up to 3% with a higher cutoff and finer grids (9 centres), and by under 1% when relaxed further (10). In the first two of those tests, weaker couplings changed by up to 11% and 6%. All of those were at the Γ point. For five more centres in smaller cells of InGaZnO₄, In₂O₃ and ZnO, three of them at a mean-value point, the higher cutoff and finer grids changed none by over 4%. In narrower gaps the spin reaches further, and the errors are larger: for Se⁺ in Si, in PBEsol, 512 sites on a mesh changed the nearest Si's coupling by about 20%, and a weaker one by over a factor of two. Each PAW file was tested on a few small radicals or free ions, against all-electron X2C in PySCF in the same functional, with the coupling's operator by our own code. Each isotope below has VASP's error in a for the worst test with s-like spin, and for the worst with pure p or d spin, whose a comes from polarisation alone, where there was such a test. Those errors are percentages of the all-electron HSE06 value, and a positive one lies on the side away from zero. With p or d spin, much of r²SCAN's and PBEsol's difference from HSE06 in a is this error in the core's treatment, so b and the atoms' spins compare the functionals more fairly. The field gradients weren't tested in that way. Quadrupole couplings of B, Zn, Ga, Ge and In may be somewhat off. Searching 47 defects again, with three times the random moves, found a state that was over 0.1 eV lower at 5 of their 154 stable charges (3%), all in oxides.", "definitions": "Couplings are for H = S·A·I, with the state's whole spin S, and include the sign of the isotope's magnetic moment. The isotropic part a is the contact term. The axial part b is half of the dipolar principal value of largest size, so an axial tensor has a + 2b along its axis and a − b across it. At g = 2, 28.0 MHz splits a line by 1 mT. Vzz is the electric field gradient's principal value of largest size, and η is |Vxx − Vyy|/|Vzz|. In the methods other than HSE06, b and Vzz are from the principal values whose axes lie nearest to HSE06's. An atom's spin is the net spin, in electrons, of all the space that is nearer to it than to any other atom, so a vacancy's is shared among its neighbours. The parts by angular momentum are those within its PAW sphere, which misses much of a diffuse orbital and can take in some of a neighbour's. Places are in Å from the defect's middle. They and the axes are in the Cartesian frame of the primitive cell below. A small v is a vacancy.", "notes": ["Another state, with S = 0, was relaxed too, and in HSE06 lies 0.06 eV above this one, which is too close to tell which is the ground state.", "Spin lies in the d shell of Mo. Except in high-spin d⁵ and octahedral d³, the missing orbital term can change its couplings by up to a factor of three, or even their sign."], "structure_in_HSE06": {"in_words": "One Mo lies between the sites, with 6 O at 2.05 to 2.37 Å and 2 Hf at 2.56 Å.", "atoms_as_element_x_y_z_spin": ["Mo 0.00 0.00 0.00 1.56", "O -0.02 0.89 -1.84 0.10", "O 0.01 -0.90 1.84 0.10", "O 0.56 -1.79 -0.90 0.06", "O -0.57 1.79 0.90 0.06", "O 2.07 1.15 -0.08 0.01", "O -2.08 -1.15 0.08 0.01", "Hf 1.86 -0.25 -1.74 -0.01", "Hf -1.87 0.25 1.74 -0.01"]}, "spin_on_all_atoms_by_element": {"HSE06": {"Hf": 0.03, "Mo": 1.56, "O": 0.41}, "DD-PBE0": {"Hf": 0.03, "Mo": 1.55, "O": 0.42}, "r²SCAN": {"Hf": 0.03, "Mo": 1.53, "O": 0.44}, "PBEsol": {"Hf": 0.08, "Mo": 1.43, "O": 0.5}}, "isotopes": {"⁹⁵Mo": {"I": "5/2", "γ/2π_MHz/T": -2.788, "Q_barn": -0.022, "natural_abundance_percent": 15.92, "tests_on_radicals": {"with pure d spin": {"all_electron_a_in_HSE06_MHz": 182, "VASP's_error_percent": {"HSE06": -7, "r²SCAN": -14, "PBEsol": -7}}}}, "¹⁷O": {"I": "5/2", "γ/2π_MHz/T": -5.774, "Q_barn": -0.0256, "natural_abundance_percent": 0.038, "tests_on_radicals": {"with s-like spin": {"all_electron_a_in_HSE06_MHz": -275, "VASP's_error_percent": {"HSE06": 3, "r²SCAN": 15, "PBEsol": 6}}, "with pure p spin": {"all_electron_a_in_HSE06_MHz": -58.8, "VASP's_error_percent": {"HSE06": 5, "r²SCAN": 69, "PBEsol": 19}}, "VASP's_error_in_b_in_HSE06_percent": 2}}, "¹⁷⁷Hf": {"I": "7/2", "γ/2π_MHz/T": 1.728, "Q_barn": 3.37, "natural_abundance_percent": 18.6, "tests_on_radicals": {"with pure d spin": "none", "with s-like spin": {"all_electron_a_in_HSE06_MHz": 511, "VASP's_error_percent": {"HSE06": 10, "r²SCAN": 10, "PBEsol": 12}}, "VASP's_error_in_b_in_HSE06_percent": -7}}}, "about_the_shells": "No symmetry was imposed on the runs. The approximate point group has those of the crystal's operations that keep the nearby atoms within 0.07 Å (0.2 Å in a flexible network, if its bonds match), and the main spins and their couplings within 15%, in HSE06 or on a mesh if one was run. Spins and tensors are averaged over it, since the supercell and its k-point often have less symmetry than the defect. Where they split like nuclei by more than that, the group found is too low. A shell is the nuclei of one element that lie about as far from the defect's middle and whose principal values match within about 5% of the largest, by symmetry or by chance. Its values are their mean, and its place, neighbours and axis are those of one of them. Only the defect's own atoms, those with the most spin and the most strongly coupled are given, and none that lies nearly as close to the defect's image in the next cell. The values are for one frozen structure, whose spin can be gathered on fewer atoms than ESR finds. A real centre that hops or tunnels between like distortions shows their average, and one on another of the host's sites may differ.", "approximate_point_group": "Ci", "shells": [{"nucleus": "⁹⁵Mo", "count": 1, "role": "the defect's own and the one with the most spin in HSE06", "place_Å": "0.00 0.00 0.00", "neighbours": "6 O at 2.05 to 2.37 Å and 2 Hf at 2.56 Å", "spin_on_each_atom": {"HSE06": 1.559, "DD-PBE0": 1.547, "r²SCAN": 1.532, "PBEsol": 1.426}, "spin_in_its_sphere_in_HSE06": {"s": 0.008, "p": -0.002, "d": 1.35, "f": 0.001}, "isotropic_a_MHz": {"HSE06": 65.8, "DD-PBE0": 65.7, "r²SCAN": 65.2}, "core's_part_of_a_in_HSE06_MHz": 15.1, "axial_b_MHz": {"HSE06": 12.5, "DD-PBE0": 12.5, "r²SCAN": 11.3, "PBEsol": 12.6}, "principal_values_in_HSE06_MHz": [90.8, 62.8, 43.6], "axis_of_b_in_HSE06": "0.76 -0.12 -0.63", "quadrupole_coupling_eQVzz/h_MHz": {"HSE06": -12.7, "DD-PBE0": -12.6, "r²SCAN": -12.3, "PBEsol": -12.0}, "η_in_HSE06": 0.17}, {"nucleus": "¹⁷O", "count": 2, "place_Å": "0.56 -1.79 -0.90", "from_the_nearest_atom_with_the_most_spin_Å": 2.08, "neighbours": "1 Mo at 2.08 Å and 3 Hf at 2.10 to 2.22 Å", "spin_on_each_atom": {"HSE06": 0.062, "DD-PBE0": 0.063, "r²SCAN": 0.065, "PBEsol": 0.07}, "spin_in_its_sphere_in_HSE06": {"p": 0.025}, "isotropic_a_MHz": {"HSE06": -1.01, "DD-PBE0": -0.96, "r²SCAN": -3.35, "PBEsol": -0.17}, "core's_part_of_a_in_HSE06_MHz": 2.35, "axial_b_MHz": {"HSE06": -3.49, "DD-PBE0": -3.5, "r²SCAN": -3.42, "PBEsol": -3.62}, "principal_values_in_HSE06_MHz": [-7.98, 3.93, 1.03], "axis_of_b_in_HSE06": "0.49 -0.17 0.86", "quadrupole_coupling_eQVzz/h_MHz": {"HSE06": -1.75, "DD-PBE0": -1.76, "r²SCAN": -1.74, "PBEsol": -1.77}, "η_in_HSE06": 0.53}, {"nucleus": "¹⁷O", "count": 2, "place_Å": "0.01 -0.90 1.84", "from_the_nearest_atom_with_the_most_spin_Å": 2.05, "neighbours": "1 Mo at 2.05 Å and 3 Hf at 2.16 to 2.20 Å", "spin_on_each_atom": {"HSE06": 0.097, "DD-PBE0": 0.098, "r²SCAN": 0.103, "PBEsol": 0.111}, "spin_in_its_sphere_in_HSE06": {"s": 0.001, "p": 0.045}, "isotropic_a_MHz": {"HSE06": -1.76, "DD-PBE0": -1.65, "r²SCAN": -5.54, "PBEsol": -0.3}, "core's_part_of_a_in_HSE06_MHz": 4.13, "axial_b_MHz": {"HSE06": 3.49, "DD-PBE0": 3.49, "r²SCAN": 3.29, "PBEsol": 3.64}, "principal_values_in_HSE06_MHz": [-6.94, 5.21, -3.56], "axis_of_b_in_HSE06": "-0.01 -0.51 0.86", "quadrupole_coupling_eQVzz/h_MHz": {"HSE06": 2.22, "DD-PBE0": 2.19, "r²SCAN": 2.08, "PBEsol": 2.03}, "η_in_HSE06": 0.52}, {"nucleus": "¹⁷⁷Hf", "count": 2, "place_Å": "0.80 -0.20 3.73", "from_the_nearest_atom_with_the_most_spin_Å": 3.83, "neighbours": "7 O at 2.03 to 2.23 Å", "spin_on_each_atom": {"HSE06": 0.005, "DD-PBE0": 0.005, "r²SCAN": 0.006, "PBEsol": 0.007}, "spin_in_its_sphere_in_HSE06": {"d": 0.005}, "isotropic_a_MHz": {"HSE06": 6.0, "DD-PBE0": 6.17, "r²SCAN": 6.33, "PBEsol": 7.78}, "axial_b_MHz": {"HSE06": 0.38, "DD-PBE0": 0.39, "r²SCAN": 0.38, "PBEsol": 0.48}, "principal_values_in_HSE06_MHz": [6.76, 5.67, 5.58], "axis_of_b_in_HSE06": "0.42 0.22 0.88"}, {"nucleus": "¹⁷O", "count": 2, "place_Å": "2.84 -1.29 0.06", "from_the_nearest_atom_with_the_most_spin_Å": 3.12, "neighbours": "4 Hf at 2.16 to 2.30 Å", "spin_on_each_atom": {"HSE06": 0.022, "DD-PBE0": 0.023, "r²SCAN": 0.023, "PBEsol": 0.027}, "spin_in_its_sphere_in_HSE06": {"s": 0.001, "p": 0.012}, "isotropic_a_MHz": {"HSE06": -3.32, "DD-PBE0": -3.3, "r²SCAN": -3.97, "PBEsol": -3.31}, "core's_part_of_a_in_HSE06_MHz": 1.03, "axial_b_MHz": {"HSE06": -1.55, "DD-PBE0": -1.57, "r²SCAN": -1.68, "PBEsol": -1.72}, "principal_values_in_HSE06_MHz": [-6.42, -1.81, -1.72], "axis_of_b_in_HSE06": "0.86 -0.49 -0.14", "quadrupole_coupling_eQVzz/h_MHz": {"HSE06": -0.8, "DD-PBE0": -0.79, "r²SCAN": -0.79, "PBEsol": -0.7}, "η_in_HSE06": 0.86}, {"nucleus": "¹⁷⁷Hf", "count": 2, "place_Å": "1.86 -0.25 -1.74", "from_the_nearest_atom_with_the_most_spin_Å": 2.56, "neighbours": "7 O at 2.05 to 2.30 Å and 1 Mo at 2.56 Å", "spin_on_each_atom": {"HSE06": -0.014, "DD-PBE0": -0.014, "r²SCAN": -0.017, "PBEsol": -0.009}, "spin_in_its_sphere_in_HSE06": {"d": -0.017}, "isotropic_a_MHz": {"HSE06": -3.18, "DD-PBE0": -3.15, "r²SCAN": -3.79, "PBEsol": -2.27}, "axial_b_MHz": {"HSE06": -0.16, "DD-PBE0": -0.17, "r²SCAN": -0.23, "PBEsol": -0.18}, "principal_values_in_HSE06_MHz": [-3.51, -3.06, -2.97], "axis_of_b_in_HSE06": "-0.70 0.11 0.70"}, {"nucleus": "¹⁷O", "count": 2, "place_Å": "-2.08 -1.15 0.08", "from_the_nearest_atom_with_the_most_spin_Å": 2.37, "neighbours": "4 Hf at 2.18 to 2.44 Å and 1 Mo at 2.37 Å", "spin_on_each_atom": {"HSE06": 0.014, "DD-PBE0": 0.014, "r²SCAN": 0.014, "PBEsol": 0.017}, "spin_in_its_sphere_in_HSE06": {"p": -0.004}, "isotropic_a_MHz": {"HSE06": 0.92, "DD-PBE0": 0.78, "r²SCAN": -0.16, "PBEsol": 0.32}, "core's_part_of_a_in_HSE06_MHz": -0.27, "axial_b_MHz": {"HSE06": 1.02, "DD-PBE0": 1.0, "r²SCAN": 0.92, "PBEsol": 0.97}, "principal_values_in_HSE06_MHz": [2.96, -1.12, 0.9], "quadrupole_coupling_eQVzz/h_MHz": {"HSE06": -3.3, "DD-PBE0": -3.31, "r²SCAN": -3.3, "PBEsol": -3.44}, "η_in_HSE06": 0.49}, {"nucleus": "¹⁷⁷Hf", "count": 2, "place_Å": "-1.23 -2.85 -1.12", "from_the_nearest_atom_with_the_most_spin_Å": 3.3, "neighbours": "7 O at 2.03 to 2.25 Å", "spin_on_each_atom": {"HSE06": 0.0, "DD-PBE0": 0.0, "r²SCAN": 0.0, "PBEsol": 0.002}, "isotropic_a_MHz": {"HSE06": 2.11, "DD-PBE0": 2.19, "r²SCAN": 2.26, "PBEsol": 2.88}, "axial_b_MHz": {"HSE06": 0.11, "DD-PBE0": 0.12, "r²SCAN": 0.11, "PBEsol": 0.15}, "principal_values_in_HSE06_MHz": [2.34, 2.01, 1.98], "axis_of_b_in_HSE06": "0.67 0.74 -0.08"}], "agreement_between_methods": {"about": "Each is against HSE06. The overlap is 1 − Σ|s − s′|/Σ(|s| + |s′|) over all atoms, and is 1 where their spins are the same. The counts and the mean are over the shells above that have a principal value of 5 MHz or more in HSE06, and the mean is of the changes' sizes, in the principal value whose axis lies nearest to that of HSE06's largest. DD-PBE0 has nearly HSE06's share of exact exchange in this host, so their agreement is little test.", "DD-PBE0": {"overlap_of_the_atoms'_spins": 0.99, "shells_with_the_same_sign_of_a": "5 of 5", "same_strongest_shell": true, "mean_change_in_the_largest_principal_value_percent": 1}, "r²SCAN": {"overlap_of_the_atoms'_spins": 0.98, "shells_with_the_same_sign_of_a": "5 of 5", "same_strongest_shell": true, "mean_change_in_the_largest_principal_value_percent": 21}, "PBEsol": {"overlap_of_the_atoms'_spins": 0.94, "shells_with_the_same_sign_of_a": "5 of 5", "same_strongest_shell": true, "mean_change_in_the_largest_principal_value_percent": 18}}, "host_crystal": {"space_group": "P2_1/c", "primitive_cell_Å": ["5.1136 0.0000 -0.0068", "0.0000 5.1816 0.0000", "-0.8647 0.0000 5.2237"], "supercell_matrix": [[-1, 2, -1], [1, 2, 1], [2, -1, -1]], "nearest_image_Å": 12.4}, "run_times": ["a rough start in PBEsol or PBEsol+U, an HSE06 relaxation, and the couplings in HSE06 and then in the three other methods, in VASP (145 atoms): 10,522 s on 16 vCPUs (AMD EPYC).", "a rough start in PBEsol or PBEsol+U and an HSE06 relaxation of the other state, in VASP (145 atoms): 6,132 s on 16 vCPUs (AMD EPYC)."]}